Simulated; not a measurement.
{"formula": "La4IrAg2", "space_group": "C2/m", "property": "magnetic ground state among collinear orders", "method": {"name": "r²SCAN", "program": "dft", "known_error": "On metals with no moment on V to Ni or in an f shell in our tests, it told rightly whether a magnet has a net moment or is an antiferromagnet in 4 of 7, gave moments to 7 of 18 that have no magnetic order, and made weak magnets' moments several times too large. Its competing phases and elements may have used any of our builds. Put on one zero, their energies agreed within 0.13 meV per atom in nine of ten, but about one magnetic run in fifty ended in another state."}, "notes": ["The moments are spins alone, and a site's is that within a sphere whose radius is about 0.4 of its atom's shortest bond.", "A label such as La1 counts that element's sites, in the structure's order.", "The values leave out spin–orbit coupling."], "caution": "Some of these results are doubtful; see the notes after them.", "values": {"magnetic_order": "antiferromagnetic", "kind_of_order_is_decided_in_this_method": true, "net_moment_μB_per_formula_unit": 0.0, "site_moments_μB": {"La1": [0.03, -0.03], "La2": [0.03, -0.03], "Ir": [0.01, -0.01], "Ag": [0.01, -0.01]}, "list_of_orders": [{"order": "the ground state's order (spins opposed in none of the La2–La2 pairs at 3.73 Å, all of the La1–La1 pairs at 4.07 Å, none of the La2–La2 pairs at 4.15 Å, all of the La1–La2 pairs at 4.28 Å and none of the La1–La1 pairs at 5.32 Å)", "energy_meV_per_magnetic_atom": -1.3}, {"order": "parallel spins", "energy_meV_per_magnetic_atom": 0}, {"order": "spins opposed in all of the La2–La2 pairs at 3.73 Å and none at 4.15 Å", "energy_meV_per_magnetic_atom": 0.4}]}, "structure": {"cell": {"a": 15.305, "b": 4.442, "c": 6.566, "beta": 102.13}, "sites": [["La", "4i", 0.1513, 0, 0.8248], ["La", "4i", 0.4239, 0, 0.7269], ["Ir", "2a", 0, 0, 0], ["Ag", "4i", 0.2345, 0, 0.3604]], "relaxed_in": "r²SCAN", "starting_structure": "a calculated one from the Alexandria database"}, "ground_state": {"method": "r²SCAN", "program": "dft", "energy_above_hull_meV_per_atom": 53}, "notes_on_the_results": {"notes": ["By their coarse meshes of k-points, the list's energies can be several meV off.", "Spins are parallel out to 3.84 Å, and opposed in all of the La1–La1 pairs at 4.05 Å and in none of the La1–La2 pairs at 4.06 Å. Each spin is spread over several atoms or lies between them. The spin density's absolute value adds up to 1.37 μB per formula unit, and the moments within atomic spheres, without their signs, to 0.13. The state that counts as parallel spins has a net moment of 0.42 μB per formula unit, though part of that state's own spin density is opposed, so that its absolute value adds up to 1.25. DFT often gives a metal weak moments that the real one lacks, so this one's may not be real.", "This is the lowest state found from 18 collinear starts. The list's distances and energies, per La, are from rougher runs with fewer k-points, on the structure relaxed from parallel spins. With the two compared states relaxed and with the full k-points, this state lies 3.9 meV per La below parallel spins. Most of the moment lies outside the spheres of the atoms that count as magnetic, so these energies aren't couplings between those atoms' spins. The list leaves out the starts that lost their opposed spins, or that were compared only on other k-points, and some higher states.", "Another opposed order of its spins, which wasn't relaxed, may lie as low, and would have somewhat different moments and bands."]}}